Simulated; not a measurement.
{"material": "Two layers of WSe₂, parallel, under a vertical pressure of 8 GPa", "series": ["Two layers of WSe₂, parallel: the vertical pressure changes"], "method": "Plane-wave PAW DFT in VASP, with static nuclei and a dipole correction, for a free-standing stack. It's relaxed in r²SCAN+rVV10 at 380 eV and 12×12 k-points, and again in each of rev-vdW-DF2, optB86b-vdW and LDA, on that method's own lattice. The lattice is the lone layer's. HSE06-D3(BJ) gives single points on the r²SCAN+rVV10 structures, at 350 eV and 9×9 k-points. Levels are generalised Kohn–Sham ones, on the mesh and the lines of symmetry, or for HSE06 on its mesh and at the main method's edges and valleys. Spin–orbit coupling is left out unless it's named, and starts with spin were tried in r²SCAN+rVV10. Each layer's type of structure is assumed, and it may never have been made in that form. The whole upper layer is shifted along the cell's long diagonal, and at each shift only its mean place in the plane is held. Each stacking keeps its symmetry, which in the hollows is threefold. Barriers and stresses are read from a Fourier series through those energies and slopes. The pressure is a constant force on the outermost atoms, whose work the energies include. Real bilayers switch by moving their walls, so the barrier gives no coercive field. The FFT grids are set by hand, so that compared runs share them, and VASP warns wherever one is under its accurate size.", "definitions": "In the eclipsed stacking the facing anions lie over each other, and the hollow ones are a third and two thirds of the cell's long diagonal from it. A stacking's letters are its planes' sites from the bottom, with capitals for the anions and a space between layers. Two layers are parallel if the sites run the same way from the first plane of each to its second. The binding energy is against the layers alone on the same lattice, per area of one interface, and a spacing is between the facing planes of atoms. The potential's step is the electrostatic potential in the vacuum above less that below, and so is positive where the dipole points up. An electron's vacuum level is that much higher below than above. The polarisation is the dipole per area, which is ε₀ times the step. The moved electrons are those that cross the middle of a gap as the layers are put together.", "known_errors": ["Against measurements, r²SCAN+rVV10's mean absolute error, as a share of their mean, is 16% for the steps of BN's and four dichalcogenides' parallel stacks of 2 to 6 layers (chiefly Wang et al., arXiv:2108.07659, and Cao et al., arXiv:2407.20303; 14 values, mostly too low; 18% in changes between like cases, with 13 of 16 the right way; mark met); 2.8% for a BN bilayer's steps up to 1.7 GPa (arXiv:2609.30491; 5 values, mostly too high; 13% in changes between like cases, with 10 of 10 the right way; mark met); 6% for the splittings at K between the layers of WSe₂ (2 values; 36% in changes between like cases, with 1 of 1 the right way; mark met); 7% for bilayers' shear modes (10 values, mostly too low; 29% in changes between like cases, with 4 of 4 the right way; mark met); 6% for their breathing modes (7 values, mostly too low; 48% in changes between like cases, with 5 of 5 the right way; mark met); 51% for a shear wall's width in WS₂ (Weston et al., arXiv:1911.12664, who don't define it; 1 value, too high; mark missed); 0.3% for hexagonal layers' lattice constants, against their bulk crystals' (11 values, mostly too high; 2.2% in changes between like cases, with 53 of 53 the right way; mark met); 1.6% for the distances between layers' middles, against their bulk crystals' (13 values, mostly too high; 3.4% in changes between like cases, with 67 of 67 the right way; mark met). The marks are our own, and were set beforehand.", "Barriers and binding energies weren't checked against measurements. In an early sample of these bilayers, the bridge's energy differs from the RPA's by 6% (40 cases, and 30% at worst) in r²SCAN+rVV10, and by 77% (40 cases, mostly above, and 124% at worst) in HSE06-D3(BJ). Neither the RPA nor HSE06-D3(BJ) has its own spacings, on which that energy depends steeply.", "The LDA has no long-range dispersion. Its binding energies in an early sample of bilayers differ from r²SCAN+rVV10's by 34% (144 cases, mostly below, and 50% at worst).", "In an early sample, Quantum ESPRESSO differs from VASP by 7% (47 cases, mostly below, and at worst −9.9 against +1.9 mV) in the step, and 11% (56 cases, mostly below, and 18% at worst) in the bridge's energy. Each such percentage is the sum of the differences' sizes over the sum of the values'. A later case can differ by more than the sample's worst.", "A Janus layer's own step differs between the codes through Quantum ESPRESSO's potentials, which were made for PBE. In one MoSSe layer its step is 11% under VASP's with PseudoDojo's and 5% over with SG15's, while harder potentials move VASP's by under 2%.", "Band edges and gaps weren't checked against measurements. These methods' gaps, HSE06's included, are usually under a free layer's quasiparticle gap."], "layers_from_the_bottom": [{"layer": "WSe₂", "structure": "trigonal prismatic (H)", "r²SCAN+rVV10": {"own_lattice_constant_A": 3.303, "strain_percent": 0.0, "size_of_its_own_step_V": 0.0}}], "symmetry": "The two hollow stackings are each other's mirror images, with the same energy and opposite dipoles. So only the first is listed, and the bridge and the eclipsed stacking have no vertical dipole.", "lattice_constant_A": {"r²SCAN+rVV10": 3.303, "rev-vdW-DF2": 3.299, "optB86b-vdW": 3.297, "LDA": 3.252}, "stackings": {"first hollow": {"sites": "AbA BcB", "spacing_A": {"r²SCAN+rVV10": 2.736, "rev-vdW-DF2": 2.672, "optB86b-vdW": 2.677, "LDA": 2.605}, "potential's_step_mV": {"r²SCAN+rVV10": -128.6, "rev-vdW-DF2": -129.6, "optB86b-vdW": -127.9, "LDA": -145.8, "HSE06-D3(BJ)": -127.6}, "upward_force_left_on_the_upper_layer_eV_per_A_per_cell": {"HSE06-D3(BJ)": -0.287}, "electrons_moved_up_1e12_per_cm2": {"r²SCAN+rVV10": [4.82]}, "rise_of_the_mean_potential_at_the_atoms_between_the_layers_mV": {"r²SCAN+rVV10": -125.3, "rev-vdW-DF2": -125.9, "rev-vdW-DF2 with spin–orbit coupling": -123.7, "optB86b-vdW": -124.1, "LDA": -140.5, "HSE06": -125.0}, "shear_mode_of_rigid_layers_per_cm": {"r²SCAN+rVV10": 27.7, "rev-vdW-DF2": 29.1, "optB86b-vdW": 29.0, "LDA": 31.2}, "breathing_mode_of_rigid_layers_per_cm": {"r²SCAN+rVV10": 50.1, "rev-vdW-DF2": 51.4, "optB86b-vdW": 51.1, "LDA": 53.1}, "gap_eV": {"r²SCAN+rVV10": 0.969, "rev-vdW-DF2": 0.923, "rev-vdW-DF2 with spin–orbit coupling": 0.779, "optB86b-vdW": 0.939, "LDA": 0.813, "HSE06": 1.301}, "valence_and_conduction_edges_against_the_vacuum_above_eV": {"r²SCAN+rVV10": [-4.853, -3.883], "rev-vdW-DF2": [-4.859, -3.936], "rev-vdW-DF2 with spin–orbit coupling": [-4.826, -4.047], "optB86b-vdW": [-4.817, -3.878], "LDA": [-4.797, -3.984], "HSE06": [-5.0, -3.698]}, "their_places": {"r²SCAN+rVV10": ["Γ, with 45% and 55% on the layers from the bottom", "K, with 100% and 0% on the layers from the bottom"], "rev-vdW-DF2 with spin–orbit coupling": ["Γ, with 45% and 55% on the layers from the bottom", "0.56 of the way from Γ to K, with 69% and 31% on the layers from the bottom"], "HSE06": ["Γ, with 46% and 54% on the layers from the bottom", "K, with 100% and 0% on the layers from the bottom"]}, "splitting_of_the_top_two_filled_levels_at_K_meV": {"r²SCAN+rVV10": 158.0, "rev-vdW-DF2": 164.0, "rev-vdW-DF2 with spin–orbit coupling": 166.0, "optB86b-vdW": 162.0, "LDA": 190.0, "HSE06": 160.0}}, "bridge": {"sites": "midway between the hollows", "energy_over_the_first_hollow_meV_per_cell": {"r²SCAN+rVV10": 59.8, "LDA": 72.22, "HSE06-D3(BJ)": 82.57}, "spacing_A": {"r²SCAN+rVV10": 2.83, "LDA": 2.711}, "upward_force_left_on_the_upper_layer_eV_per_A_per_cell": {"HSE06-D3(BJ)": -0.262}}, "eclipsed": {"sites": "AbA AbA", "energy_over_the_first_hollow_meV_per_cell": {"r²SCAN+rVV10": 331.92, "rev-vdW-DF2": 345.92, "optB86b-vdW": 341.87, "LDA": 359.87, "HSE06-D3(BJ)": 433.41}, "spacing_A": {"r²SCAN+rVV10": 3.294, "rev-vdW-DF2": 3.248, "optB86b-vdW": 3.251, "LDA": 3.219}, "upward_force_left_on_the_upper_layer_eV_per_A_per_cell": {"HSE06-D3(BJ)": -0.202}}}, "sliding_between_the_hollows": {"change_in_the_step_from_the_first_to_the_second_mV": {"r²SCAN+rVV10": 257.1, "rev-vdW-DF2": 259.2, "optB86b-vdW": 255.7, "LDA": 291.7, "HSE06-D3(BJ)": 255.3}, "half_the_change_in_polarisation_pC_per_m": {"r²SCAN+rVV10": 1.138, "rev-vdW-DF2": 1.148, "optB86b-vdW": 1.132, "LDA": 1.291, "HSE06-D3(BJ)": 1.13}, "methods_agree_on_that_change's_sign": "yes", "barrier_from_the_lower_hollow_meV_per_cell": {"r²SCAN+rVV10": 59.8, "LDA": 72.22}, "barrier_from_the_lower_hollow_meV_per_A2": {"r²SCAN+rVV10": 6.328, "LDA": 7.883}, "largest_shear_stress_out_of_the_lower_hollow_MPa": {"r²SCAN+rVV10": 1658.0, "rev-vdW-DF2": 1829.0, "optB86b-vdW": 1811.0, "LDA": 2104.0}}, "lone_wall_between_opposite_domains": {"model": "These are worked out from each method's sliding curve and the layer's stiffness, by the continuum Frenkel–Kontorova model of two flat sheets that share the strain, and not from a cell with a wall in it. A shear wall runs along the slip, and a tensile one across it. The width is the slip over its steepest gradient.", "layer's_C11_and_C12_N_per_m": {"r²SCAN+rVV10": [132.2, 25.9], "rev-vdW-DF2": [124.9, 22.6], "optB86b-vdW": [125.7, 22.8], "LDA": [133.7, 23.4]}, "shear_wall's_energy_eV_per_nm": {"r²SCAN+rVV10": 1.829, "rev-vdW-DF2": 1.88, "optB86b-vdW": 1.875, "LDA": 2.05}, "shear_wall's_width_nm": {"r²SCAN+rVV10": 2.18, "rev-vdW-DF2": 2.04, "optB86b-vdW": 2.06, "LDA": 1.96}, "tensile_wall's_energy_eV_per_nm": {"r²SCAN+rVV10": 2.885, "rev-vdW-DF2": 2.938, "optB86b-vdW": 2.93, "LDA": 3.192}, "tensile_wall's_width_nm": {"r²SCAN+rVV10": 3.44, "rev-vdW-DF2": 3.19, "optB86b-vdW": 3.21, "LDA": 3.05}}, "r²SCAN+rVV10_along_the_long_diagonal": {"shift_from_the_eclipsed_stacking_A": [0.0, 0.954, 1.907, 2.384, 2.861], "energy_meV_per_cell": [331.92, 192.82, 0.0, 33.23, 59.8], "spacing_A": [3.294, 3.044, 2.736, 2.787, 2.83], "potential's_step_mV": [0.0, -27.4, -128.6, -86.6, 0.0]}, "r²SCAN+rVV10_structure_in_the_first_hollow": {"cell_A": [[2.8606, -1.6516, 0.0], [2.8606, 1.6516, 0.0], [0.0, 0.0, 24.0]], "fractional_positions": {"Se": "0.0000 0.0000 0.3060; 0.0000 0.0000 0.4430; 0.3333 0.3333 0.5570; 0.3333 0.3333 0.6940", "W": "0.3333 0.3333 0.3744; 0.6667 0.6667 0.6256"}}, "run_times": ["r²SCAN+rVV10 relaxation in VASP, 5 runs (3 to 6 atoms): 39 to 371 s each on 8 vCPUs (AMD EPYC).", "r²SCAN+rVV10 relaxation in VASP, 6 runs (3 to 6 atoms): 107 to 656 s each on 16 vCPUs (AMD EPYC, Intel Xeon).", "r²SCAN+rVV10 single point and bands in VASP (6 atoms): 83 s on 16 vCPUs (Intel Xeon).", "r²SCAN+rVV10 single points in VASP (6 atoms): 371 s on 8 vCPUs (AMD EPYC).", "rev-vdW-DF2 relaxation in VASP, 9 runs (3 to 6 atoms): 21 to 591 s each on 8 vCPUs (AMD EPYC).", "rev-vdW-DF2 single point and bands in VASP (6 atoms): 77 s on 8 vCPUs (AMD EPYC).", "rev-vdW-DF2 single point and bands with spin–orbit coupling in VASP (6 atoms): 239 s on 16 vCPUs (AMD EPYC).", "rev-vdW-DF2 single points in VASP (6 atoms): 257 s on 8 vCPUs (AMD EPYC).", "optB86b-vdW relaxation in VASP, 9 runs (3 to 6 atoms): 24 to 324 s each on 8 vCPUs (AMD EPYC, Intel Xeon).", "optB86b-vdW single point and bands in VASP (6 atoms): 74 s on 8 vCPUs (AMD EPYC).", "optB86b-vdW single points in VASP (6 atoms): 262 s on 8 vCPUs (AMD EPYC).", "LDA relaxation in VASP, 9 runs (3 to 6 atoms): 11 to 390 s each on 8 vCPUs (AMD EPYC, Intel Xeon).", "LDA single point and bands in VASP (6 atoms): 70 s on 8 vCPUs (AMD EPYC).", "LDA single points in VASP (6 atoms): 110 s on 8 vCPUs (AMD EPYC).", "HSE06-D3(BJ) single point in VASP, 3 runs (6 atoms): 442 to 1,374 s each on 32 vCPUs (AMD EPYC).", "r²SCAN+rVV10 single points with spin in VASP (6 atoms): 470 s on 8 vCPUs (AMD EPYC).", "r²SCAN+rVV10 single points of the layers, together and alone, in VASP (6 atoms): 313 s on 8 vCPUs (AMD EPYC)."]}